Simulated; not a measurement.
{"formula": "FeRhAu2", "space_group": "P4mm", "property": "magnetic ground state among collinear orders", "method": {"name": "r²SCAN", "program": "dft", "known_error": "On metals of V to Ni other than oxides and halides in our tests, it told rightly whether a magnet has a net moment or is an antiferromagnet in 82 of 96, made strong magnets' net moments 14% too large on average, and gave moments to 13 of 22 that have no magnetic order. Its competing phases and elements may have used any of our builds. Put on one zero, their energies agreed within 0.13 meV per atom in nine of ten, but about one magnetic run in fifty ended in another state."}, "notes": ["The moments are spins alone, and a site's is that within a sphere whose radius is about 0.4 of its atom's shortest bond.", "A label such as Au2 counts that element's sites, in the structure's order.", "The values with spin–orbit coupling rest on a further run, with no atom moved and the spins started along c. All the others leave it out.", "Moments that are too large can reverse the polarisation's sign, as they do in iron.", "r²SCAN puts the magnetic metals Cr, Fe and Co too low in energy beside many of their compounds, so one that has been made can seem unstable, most of all where that element is among its competing phases.", "In our tests r²SCAN made most magnetic metals' net moments too large, a few by over half. A weak moment can be several times too large, and even a large one may not be real.", "The magnetic orders were compared without spin–orbit coupling, which is strong on Rh, and can change which is lowest."], "caution": "Some of these results are doubtful; see the notes after them.", "structure": {"cell": {"a": 2.903, "c": 7.363}, "sites": [["Fe", "1a", 0, 0, 0], ["Rh", "1b", 0.5, 0.5, 0.1981], ["Au", "1a", 0, 0, 0.4679], ["Au", "1b", 0.5, 0.5, 0.7528]], "relaxed_in": "r²SCAN", "starting_structure": "a calculated one from the Alexandria database"}, "values": {"magnetic_order": "ferromagnetic", "kind_of_order_is_decided_in_this_method": true, "net_moment_μB_per_formula_unit": 4.14, "magnetisation_T": 0.78, "site_moments_μB": {"Fe": 3.31, "Rh": 0.84, "Au2": 0.04}, "spin_polarisation_at_fermi_level_percent": -35, "with_spin_orbit": {"sizes_of_spin_moments_μB": {"Fe": 3.3, "Rh": 0.83}, "net_spin_moment_μB_per_formula_unit": 4.12}, "without_it_on_the_same_k_points": {"sizes_of_spin_moments_μB": {"Fe": 3.31, "Rh": 0.84}, "net_spin_moment_μB_per_formula_unit": 4.13}, "list_of_orders": [{"order": "parallel spins", "energy_meV_per_magnetic_atom": 0}, {"order": "spins opposed in none of the Fe–Fe pairs at 2.91 Å and half at 7.35 Å", "energy_meV_per_magnetic_atom": 14.0}, {"order": "spins opposed in none of the Fe–Fe pairs at 2.91 Å and all at 7.35 Å", "energy_meV_per_magnetic_atom": 30}, {"order": "spins opposed in all of the Fe–Fe pairs at 2.91 Å and none at 7.35 Å", "energy_meV_per_magnetic_atom": 38}]}, "ground_state": {"method": "r²SCAN", "program": "dft", "energy_above_hull_meV_per_atom": 99}, "notes_on_the_results": {"notes": ["By their coarse meshes of k-points, the list's energies can be several meV off.", "The polarisation is averaged over about 0.1 eV, and is negative since it favours the minority spin.", "This is the lowest state found from 11 collinear starts. The list's distances and energies, per Fe, are from rougher runs with fewer k-points, on the structure relaxed from parallel spins. With the two compared states relaxed and with the full k-points, the best other state of short period (spins opposed in none of the pairs at 2.91 Å and all at 7.35 Å) lies 25 meV per Fe higher. An order that turns over less often, as with two layers up and two down, or unevenly, as with one spin in four, lies closer to parallel spins, at +11.7 meV per Fe with the full k-points, but isn't counted as the best other state. The list leaves out further states, from +69 up."]}}